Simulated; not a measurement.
{"formula": "SrInSnBi", "space_group": "Pmmm", "property": "relaxed structure and formation energy", "method": {"name": "r²SCAN+rVV10", "program": "dft"}, "notes": ["A learned potential took the relaxation's first steps, and DFT finished it. No distortion of lower symmetry was looked for, except any that an order of spins or orbitals brings, so the crystal may be unstable against one.", "The values with spin–orbit coupling rest on a further run, with no atom moved. All the others leave it out.", "The hull is built from a list of measured and predicted phases of these elements, in the same method. Most of those were relaxed by a learned potential and then loosely by DFT, which in a few left the potential's cell as it was.", "Without spin–orbit coupling, which lowers free atoms of Tl, Pb, Bi and Po, the cohesive energy is too high.", "The states at the Fermi level are averaged over about 0.1 eV.", "Our list of phases has no other structure of this formula, so none was compared."], "structure": {"cell": {"a": 4.821, "b": 4.889, "c": 4.976}, "sites": [["Sr", "1a", 0, 0, 0], ["In", "1d", 0.5, 0, 0.5], ["Sn", "1g", 0, 0.5, 0.5], ["Bi", "1f", 0.5, 0.5, 0]], "relaxed_in": "r²SCAN+rVV10", "before_relaxation": {"source": "a calculated one from the Alexandria database", "space_group": "Pmmm", "cell": {"a": 4.934, "b": 4.962, "c": 4.966}, "sites": [["Sr", "1a", 0, 0, 0], ["In", "1d", 0.5, 0, 0.5], ["Sn", "1g", 0, 0.5, 0.5], ["Bi", "1f", 0.5, 0.5, 0]]}}, "values": {"formation_energy_eV_per_atom": -0.471, "energy_above_hull_meV_per_atom": 79, "cohesive_energy_eV_per_atom": 3.12, "band_gap_eV": 0.0, "states_at_fermi_level_per_eV_per_atom": 0.4, "unenhanced_sommerfeld_coefficient_mJ_per_K2_per_mol_of_atoms": 0.95, "density_g_per_cm3": 7.51, "volume_Å3_per_atom": 29.31, "magnetic_order": "none", "formation_energy_with_spin_orbit_eV_per_atom": -0.47, "band_gap_with_spin_orbit_eV": 0.0, "states_at_fermi_level_with_spin_orbit_per_eV_per_atom": 0.41, "dimensions_of_bonding": 3, "is_polar": false, "nearest_neighbours_Å": {"In–Sn": 3.43, "Sr–Bi": 3.43}, "neighbours": {"Sr": "4 Bi at 3.43 Å, 4 In at 3.46 Å and 4 Sn at 3.49 Å [cuboctahedron]", "In": "4 Sn at 3.43 Å, 4 Sr at 3.46 Å and 4 Bi at 3.49 Å", "Sn": "4 In at 3.43 Å, 4 Bi at 3.46 Å and 4 Sr at 3.49 Å [cuboctahedron]", "Bi": "4 Sr at 3.43 Å, 4 Sn at 3.46 Å and 4 In at 3.49 Å [cuboctahedron]"}, "lowest_mixture_of_other_formulas": [{"formula": "Sr5In2Bi6", "space_group": "Pbam", "share_of_atoms": 0.542, "formation_energy_eV_per_atom": -0.859, "structure_is_from": "the Materials Project"}, {"formula": "Sn", "share_of_atoms": 0.25}, {"formula": "SrIn4", "space_group": "C2/m", "share_of_atoms": 0.208, "formation_energy_eV_per_atom": -0.405, "structure_is_from": "the Materials Project"}], "energy_above_that_mixture_meV_per_atom": 79}, "notes_on_the_results": {"notes": ["The formation energy is relative to fcc Sr (ferromagnetic in r²SCAN+rVV10, unlike the real metal; the moments lower that metal by about 8 meV per Sr atom), fcc In, grey Sn and rhombohedral Bi.", "No lower state came from starting with parallel or opposed spins."], "on_the_method": {"known_error": "On compounds with a large volume per atom in our tests, it missed measured formation enthalpies by 0.06 eV per atom and volumes by 1.7% on average. Its competing phases and elements may have used any of our builds. Put on one zero, their energies agreed within 0.13 meV per atom in nine of ten, but about one magnetic run in fifty ended in another state."}}, "run_times": {"relaxation_and_ground_state": ["The learned potential PET-MAD, first guess at the structure, which DFT may not use (4 atoms): 12 s on 4 vCPUs (AMD EPYC).", "r²SCAN+rVV10 single point, 11 runs: from 8 s (4 atoms, 300 k-points, light settings) to 17 s (8 atoms, 144 k-points, spin-polarised, light settings) on 4 vCPUs (AMD EPYC), summing to 2.1 min.", "r²SCAN+rVV10 relaxation (4 atoms, 336 k-points, 4 steps): 16 s on 4 vCPUs (AMD EPYC).", "r²SCAN+rVV10 relaxation (4 atoms, 1,800 k-points, 6 steps): 21 s on 16 vCPUs (AMD EPYC).", "r²SCAN+rVV10 single point with band energies (4 atoms, 360 k-points, bands at 325 k-points): 7 s on 16 vCPUs (AMD EPYC).", "r²SCAN+rVV10 single point with density of states (4 atoms, 1,296 k-points): 13 s on 16 vCPUs (AMD EPYC).", "r²SCAN+rVV10+SOC single point with density of states (4 atoms, 1,296 k-points): 23 s on 16 vCPUs (AMD EPYC).", "Together these used 27 vCPU-minutes."]}}